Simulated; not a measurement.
{"series": "CH2CH2CHC*, on the clean faces of conductors", "what_changes": "the face", "about": "These values are gathered from the members' own records, and the series may have further members that aren't given here. A pair of members is compared in the methods that have both. The methods disagree on it if two put it in opposite orders, each by more than any stated margin, and it's otherwise too close to tell if one is within that margin. Signs are counted likewise. A percentage is null where the mean size is within the margin. Agreement between methods doesn't show that they're right.", "quantities": [{"quantity": "the energy of 4 CH4(g) → CH2CH2CHC* + 5.5 H2(g), in eV", "methods_and_checks": ["Plane-wave PAW DFT. rev-vdW-DF2 made the structures and vibrations, from starts that learned potentials proposed, and r²SCAN+rVV10, optB88-vdW and RPBE are single points on those structures. optB88-vdW is close kin to rev-vdW-DF2, so their agreement shows little, and RPBE has no dispersion, so it binds large fragments too weakly. A star marks what is adsorbed. Each fragment is alone in its cell on a clean face, where a film that grows is crowded and rough. Energies are electronic, with no zero-point energy unless they say so. Against 9 binding energies of H, O and small molecules on Ru, Rh and Ir, derived from measurements, the mean absolute error was 0.33 eV (29% of the mean size) in rev-vdW-DF2, 0.49 (43%) in r²SCAN+rVV10, 0.33 (29%) in optB88-vdW and 0.29 (25%) in RPBE. In rev-vdW-DF2, all of them were too strong. RPBE's error is mostly that of NH₃ and two alkanes, which it binds too weakly or not at all. In rev-vdW-DF2, 7 differences between them of over 0.2 eV (0.61 on average) were 25% off, and 100% had the right sign. So rev-vdW-DF2 missed our pass mark (0.2 eV and 25%, with differences under 50% off and 85% right in sign). Trends between faces are barely tested. No measured case had a halogen, a precursor or a large ligand, or was on Mo or a compound."], "members": [{"member": "Ir(211)", "rev-vdW-DF2": 2.63, "r²SCAN+rVV10": 2.82, "optB88-vdW": 2.75, "RPBE": 4.16}, {"member": "Rh(211)", "rev-vdW-DF2": 2.91, "r²SCAN+rVV10": 3.13, "optB88-vdW": 3.0, "RPBE": 4.47}, {"member": "Ru(0001)", "rev-vdW-DF2": 2.72, "r²SCAN+rVV10": 2.98, "optB88-vdW": 2.85, "RPBE": 4.32}], "agreement": {"margin": 0.05, "all methods but RPBE": {"on_each_member's_sign": {"agree": 3, "disagree": 0}, "on_each_pair's_order": {"agree": 3, "disagree": 0}}, "all methods": {"on_each_member's_sign": {"agree": 3, "disagree": 0}, "on_each_pair's_order": {"agree": 3, "disagree": 0}}, "r²SCAN+rVV10 against rev-vdW-DF2": {"on_each_member's_sign": {"agree": 3, "disagree": 0}, "on_each_pair's_order": {"agree": 3, "disagree": 0}, "mean_difference": 0.223, "mean_absolute_difference_as_percent_of_the_mean_size": 8.1, "mean_absolute_difference_in_changes_between_members_as_percent_of_their_mean_size": 25.0}, "optB88-vdW against rev-vdW-DF2": {"on_each_member's_sign": {"agree": 3, "disagree": 0}, "on_each_pair's_order": {"agree": 3, "disagree": 0}, "mean_difference": 0.113, "mean_absolute_difference_as_percent_of_the_mean_size": 4.1, "mean_absolute_difference_in_changes_between_members_as_percent_of_their_mean_size": 14.3}, "RPBE against rev-vdW-DF2": {"on_each_member's_sign": {"agree": 3, "disagree": 0}, "on_each_pair's_order": {"agree": 3, "disagree": 0}, "mean_difference": 1.56, "mean_absolute_difference_as_percent_of_the_mean_size": 56.8, "mean_absolute_difference_in_changes_between_members_as_percent_of_their_mean_size": 25.0}}}]}